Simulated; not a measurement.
{"formula": "Y6Zn5Sn", "space_group": "Immm", "property": "relaxed structure and formation energy", "method": {"name": "r²SCAN", "program": "dft", "known_error": "On alloys and other crystals with few anions or none in our tests, it missed measured formation enthalpies by 0.05 eV per atom and volumes by 1.5% on average. Its competing phases and elements may have used any of our builds. Put on one zero, their energies agreed within 0.13 meV per atom in nine of ten, but about one magnetic run in fifty ended in another state."}, "notes": ["A learned potential took the relaxation's first steps, and DFT finished it. No distortion of lower symmetry was looked for, except any that an order of spins or orbitals brings, so the crystal may be unstable against one.", "The values with spin–orbit coupling rest on a further run, with no atom moved. All the others leave it out.", "The hull is built from a list of measured and predicted phases of these elements, in the same method. Most of those were relaxed by a learned potential and then loosely by DFT, which in a few left the potential's cell as it was.", "In our tests the cohesive energies of 22 transition metals missed by 0.4 eV per atom on average, and a compound carries its elements' errors in proportion.", "The states at the Fermi level are averaged over about 0.1 eV.", "A label such as Y1 counts that element's sites, in the structure's order.", "The formation energy is relative to hcp Y (ferromagnetic in r²SCAN, unlike the real metal; the moments lower that metal by about 40 meV per Y atom), hcp Zn and grey Sn.", "Our list of phases has no other structure of this formula, so none was compared.", "r²SCAN puts grey tin, the reference for Sn, about 0.1 eV per atom too far below white tin, the metal (against the real difference in Mehl et al., arXiv:2010.07168). So a metal's formation energy can be about 0.1 eV too high for each Sn atom, as our fit to measured intermetallics also finds, with a wide scatter. That changes its energy above the hull only where elemental Sn is a competing phase."], "values": {"formation_energy_eV_per_atom": -0.458, "energy_above_hull_meV_per_atom": 45, "cohesive_energy_eV_per_atom": 3.4, "band_gap_eV": 0.0, "states_at_fermi_level_per_eV_per_atom": 0.78, "unenhanced_sommerfeld_coefficient_mJ_per_K2_per_mol_of_atoms": 1.85, "density_g_per_cm3": 5.81, "volume_Å3_per_atom": 23.33, "magnetic_order": "none", "formation_energy_with_spin_orbit_eV_per_atom": -0.459, "band_gap_with_spin_orbit_eV": 0.0, "states_at_fermi_level_with_spin_orbit_per_eV_per_atom": 0.79, "dimensions_of_bonding": 3, "is_polar": false, "nearest_neighbours_Å": {"Y–Zn": 3.0, "Y–Sn": 3.16}, "neighbours": {"Y1": "6 Zn (2 at 3.08, 2 at 3.09 and 2 at 3.21 Å), 2 Sn at 3.16 Å and 6 Y (1 at 3.45, 4 at 3.64 and 1 at 3.74 Å)", "Y2": "7 Zn at 3.00 to 3.15 Å, 1 Sn at 3.19 Å and 6 Y (3 at 3.53, 2 at 3.64 and 1 at 3.67 Å)", "Zn1": "8 Y (4 at 3.08 and 4 at 3.15 Å)", "Zn2": "8 Y (2 at 3.08, 2 at 3.09 and 4 at 3.10 Å)", "Zn3": "8 Y (2 at 3.00, 4 at 3.14 and 2 at 3.21 Å)", "Sn": "8 Y (4 at 3.16 and 4 at 3.19 Å)"}, "shortest_distances_of_other_pairs_Å": {"Zn–Zn": 3.54, "Zn–Sn": 3.6}, "lowest_mixture_of_other_formulas": [{"formula": "YZn", "space_group": "Pm-3m", "share_of_atoms": 0.611, "formation_energy_eV_per_atom": -0.385, "structure_is_from": "the Materials Project"}, {"formula": "Y5Sn3", "space_group": "P6_3/mcm", "share_of_atoms": 0.222, "formation_energy_eV_per_atom": -0.866, "structure_is_from": "the Materials Project"}, {"formula": "YZn2", "space_group": "Imma", "share_of_atoms": 0.167, "formation_energy_eV_per_atom": -0.453, "structure_is_by_analogy": true}], "energy_above_that_mixture_meV_per_atom": 45}, "structure": {"cell": {"a": 5.09, "b": 7.192, "c": 15.3}, "sites": [["Y", "4g", 0, 0.24, 0], ["Y", "8l", 0, 0.2548, 0.3297], ["Zn", "2b", 0, 0.5, 0.5], ["Zn", "4i", 0, 0, 0.1679], ["Zn", "4j", 0.5, 0, 0.3291], ["Sn", "2c", 0.5, 0.5, 0]], "relaxed_in": "r²SCAN", "before_relaxation": {"source": "a calculated one from the Alexandria database", "space_group": "Immm", "cell": {"a": 5.108, "b": 7.221, "c": 15.375}, "sites": [["Y", "4g", 0, 0.2409, 0], ["Y", "8l", 0, 0.2545, 0.3299], ["Zn", "2b", 0, 0.5, 0.5], ["Zn", "4i", 0, 0, 0.1679], ["Zn", "4j", 0.5, 0, 0.3295], ["Sn", "2c", 0.5, 0.5, 0]]}}, "notes_on_the_results": {"notes": ["No lower state came from starting with parallel or opposed spins. The first, coarse run had moments, which died in the relaxation."]}, "run_times": {"relaxation_and_ground_state": ["The learned potential PET-MAD, first guess at the structure, which DFT may not use (12 atoms): 9 s on 4 vCPUs (AMD EPYC).", "r²SCAN single point, 12 runs (12 atoms): from 12 s (135 k-points, light settings) to 38 s (135 k-points, spin-polarised, light settings) on 4 vCPUs (AMD EPYC), summing to 5.4 min.", "r²SCAN single point, 5 runs: from 10 s (12 atoms, 320 k-points) to 21 s (24 atoms, 64 k-points, spin-polarised, light settings) on 16 vCPUs (AMD EPYC), summing to 71 s.", "r²SCAN relaxation, 2 runs (12 atoms, 144 k-points, spin-polarised, 5 steps): 19 to 34 s each on 16 vCPUs (AMD EPYC).", "r²SCAN single point with band energies (12 atoms, 160 k-points, bands at 162 k-points): 16 s on 16 vCPUs (AMD EPYC).", "r²SCAN single point with density of states (12 atoms, 72 k-points, 576-point k-mesh for the density of states): 10 s on 16 vCPUs (AMD EPYC).", "r²SCAN+SOC single point with density of states (12 atoms, 72 k-points, 576-point k-mesh for the density of states): 18 s on 16 vCPUs (AMD EPYC).", "Together these used 67 vCPU-minutes."]}}